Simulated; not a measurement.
{"formula": "Hf4Ni4Si7", "space_group": "I4/mmm", "property": "plasma frequency and Fermi velocity", "method": {"name": "r²SCAN", "program": "The DFT code and BoltzTraP2 26.3.1", "known_error": "In our tests on 28 metals, its plasma frequencies missed the measured ones by 13% in the median and were mostly too high, most of all in the magnets Fe and FeSn, at 1.7 and 2.6 times the measured."}, "notes": ["BoltzTraP2 interpolated the bands from 150 irreducible k-points. The sums over the Fermi surface are at 300 K, without spin–orbit coupling. The plasma frequency is Drude's, unscreened. All electrons are taken to have one mean free path λ, which isn't calculated. Correlations that make electrons heavier are left out."], "values": {"plasma_frequency_eV": 2.42, "rms_fermi_velocity_1e5_m_per_s": 2.78, "resistivity_times_mean_free_path_1e-16_ohm_m2": 25.4, "lowest_plasma_frequency_eV": 2.04, "highest_plasma_frequency_eV": 3.05, "resistivity_times_mean_free_path_along_best_axis_1e-16_ohm_m2": 17.1, "resistivity_times_mean_free_path_along_worst_axis_1e-16_ohm_m2": 33.6}, "structure": {"cell": {"a": 12.81, "c": 5.072}, "sites": [["Hf", "8h", 0.3631, 0.3631, 0], ["Hf", "8i", 0.1949, 0, 0], ["Ni", "16k", 0.1471, 0.6471, 0.25], ["Si", "4e", 0, 0, 0.2499], ["Si", "8h", 0.2092, 0.2092, 0], ["Si", "8i", 0.4087, 0, 0], ["Si", "8j", 0.2024, 0.5, 0]], "relaxed_in": "r²SCAN", "starting_structure": "a calculated one from the Materials Project"}, "ground_state": {"method": "r²SCAN", "program": "dft", "energy_above_hull_meV_per_atom": 11, "magnetic_order": "none"}, "notes_on_the_results": {"notes": ["The plasma frequency is 2.04 eV in the ab plane and 3.05 along c, with a root mean square of 2.42. On their own k-mesh, these sums have 0.40 states per eV and atom at the Fermi level.", "The resistivity times λ is 33.6 × 10⁻¹⁶ Ω m² in the ab plane and 17.1 along c, with a harmonic mean of 25.4."]}, "run_times": {"this_property": ["r²SCAN single point with band energies, 5 runs (30 atoms, 160 k-points): from 35 s (bands at 29 k-points) to 2.2 min (bands at 320 k-points) on 16 vCPUs (AMD EPYC), summing to 6.6 min.", "BoltzTraP2, band interpolation and Boltzmann transport, 3 runs (30 atoms): from 3 s (9 bands, 29 irreducible k-points) to 4 s (9 bands, 150 irreducible k-points) on 4 vCPUs (AMD EPYC), summing to 11 s.", "Together these used 1.8 vCPU-hours."]}}